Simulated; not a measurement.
{"formula": "MgInGa2", "space_group": "P4/mmm", "property": "Bader charges", "method": {"name": "r²SCAN, with Bader's analysis of the density", "program": "our DFT code", "known_error": "In our tests on over 100 crystals, our DFT code's and VASP's mean charges of an element differed by 0.01 e in the median, and by about 0.3 e at most, in perchlorates, where our DFT code's match a calculation with all the electrons."}, "notes": ["A Bader charge is not an oxidation state: in a salt it's usually smaller, and in an alloy it also counts how the atoms share the space.", "Our own script averages the atoms' charges, and gives any maximum of the density on a bond between two like atoms of a non-metal or metalloid to those atoms.", "Electrons between the atoms, as in an electride, count as an atom's unless the density has a maximum there."], "structure": {"cell": {"a": 4.38, "c": 4.181}, "sites": [["Mg", "1a", 0, 0, 0], ["In", "1c", 0.5, 0.5, 0], ["Ga", "2e", 0, 0.5, 0.5]], "relaxed_in": "r²SCAN", "starting_structure": "a calculated one from the Alexandria database"}, "values": {"mean_charges_e": {"Mg": 1.54, "In": -0.34, "Ga": -0.6}, "mean_basin_volumes_Å3": {"Mg": 6.9, "In": 25.6, "Ga": 23.9}}, "ground_state": {"method": "r²SCAN", "program": "our DFT code", "energy_above_hull_meV_per_atom": 92, "magnetic_order": "none"}, "run_times": {"this_property": ["Our DFT code, r²SCAN single point with Bader charges (4 atoms, 2,592 k-points): 14 s on 4 vCPUs (AMD EPYC)."]}}